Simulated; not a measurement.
{"formula": "Pu(OH)2Br", "space_group": "P2_1/m", "property": "effective masses", "method": {"name": "r²SCAN without spin–orbit coupling or phonons, as the bare bands' conductivity masses, averaged over each edge's carriers at 300 K", "program": "The DFT code and BoltzTraP2 26.3.1"}, "notes": ["A carrier's mass is the harmonic mean over directions.", "The distance to the next band is the least at one k-point, among the states within 0.1 eV of the edge.", "The moments are held in their order, which a real crystal may have lost at 300 K. Another order, even of nearly the same energy, can halve or double a heavy mass.", "Values are capped at 50 mₑ. A heavier mass is only rough, and the interpolation's noise can make it far too light.", "In reality an actinide's 5f bands are much changed by spin–orbit coupling and by correlation, which are left out, so the figures for any edge that is made of them are only a rough guide.", "The remaining notes are on the crystal's structure and ground state.", "A partly filled 5f shell has several states in r²SCAN, and a calculation can end in one that is up to 0.1 eV per atom above the lowest, with another gap and another ranking of the magnetic orders.", "r²SCAN puts the filled 5f levels of plutonium too high and the empty ones too low, so the real gap may be much wider than r²SCAN's, as it was by 1.5 to 2 eV in our tests of three dioxides.", "With spin–orbit coupling a gap in r²SCAN is usually too narrow, so it needn't be nearer the real one than the gap without.", "r²SCAN can choose the wrong magnetic order, or give one to a crystal that really has none."], "caution": "Some of these results are doubtful; see the notes after them.", "structure": {"cell": {"a": 6.271, "b": 3.944, "c": 7.104, "beta": 113.03}, "sites": [["Pu", "2e", 0.1873, 0.25, 0.3726], ["O", "2e", 0.072, 0.25, 0.6576], ["O", "2e", 0.6053, 0.25, 0.4306], ["H", "2e", 0.1957, 0.25, 0.7924], ["H", "2e", 0.6123, 0.25, 0.2969], ["Br", "2e", 0.7332, 0.25, 0.9435]], "relaxed_in": "r²SCAN", "starting_structure": "a calculated one, made by putting other elements into a structure from the Materials Project or the Crystallography Open Database and relaxing it with the learned potential PET-OMat"}, "values": {"electron_mass_mₑ": 7.3, "electron_masses_by_direction_mₑ": {"along b": 2.8, "along c": 20, "normal to the bc plane": "over 50"}, "electron_density_of_states_mass_mₑ": 6.9, "effective_density_of_conduction_states_at_300_K_per_cm3": 4.5e+20, "distance_to_the_next_conduction_band_of_its_spin_eV": 0.11, "hole_mass_mₑ": "over 50", "hole_masses_by_direction_mₑ": {"along b": 36, "along c": "over 50", "normal to the bc plane": "over 50"}, "hole_density_of_states_mass_mₑ": 28, "effective_density_of_valence_states_at_300_K_per_cm3": 3.6e+21, "distance_to_the_next_valence_band_of_its_spin_eV": 0.0}, "ground_state": {"method": "r²SCAN", "program": "dft", "energy_above_hull_meV_per_atom": 0, "magnetic_order": "antiferromagnetic", "kind_of_order_is_decided_in_this_method": false}, "notes_on_the_results": {"notes": ["Electrons: 2.78 mₑ along b, 19.5 along c and 3800 normal to the bc plane, with a harmonic mean of 7.30. Their density-of-states mass, with all bands and valleys, is 6.90 mₑ. At the edge's own wavevector, the next band of its spin lies 0.15 eV higher. Among the states within 0.1 eV of the edge, that vertical distance falls to about 0.11 eV.", "Holes: 36.5 mₑ along b, 140 along c and 1900 normal to the bc plane, with a harmonic mean of 85. Their density-of-states mass, with all bands and valleys, is 27.6 mₑ. At the edge's own wavevector, the next band of its spin lies 0.03 eV lower. Among the states within 0.1 eV of the edge, that vertical distance falls to zero.", "The gap of these bands, 0.79 eV, is well under HSE06's, 3.29, so their edges may be other states than the real ones, or have other shapes.", "The magnetic cell is twice as large as the crystal's primitive cell. That folds the bands, so the next band can be the same one, brought from another wavevector.", "The remaining notes are on the crystal's structure and ground state.", "The ground state's moments on plutonium are the spins alone, without the orbital moments that spin–orbit coupling brings. The real moments on plutonium, and their order, may be quite different, or they may vanish.", "The magnetic order is undecided, since the lowest states are too close to rank with confidence.", "The gap depends on the order: in r²SCAN and on the same k-points, another state, with a net moment of 5.0 μB per formula unit, has a gap that is 0.12 eV narrower."], "on_the_method": {"known_error": "We have no test on magnets or on bands as narrow as its electrons' and holes', whose masses depend strongly on the functional, and whose real carriers often hop as small polarons."}}, "run_times": {"this_property": ["r²SCAN single point with band energies, 5 runs (24 atoms, 144 k-points, spin-polarised): from 47 s (bands at 1 k-point) to 2.4 min (bands at 320 k-points) on 16 vCPUs (Intel Xeon), summing to 7.8 min.", "BoltzTraP2, band interpolation and Boltzmann transport (24 atoms, 20 bands, 145 irreducible k-points): 5 s on 4 vCPUs (AMD EPYC).", "Together these used 2.1 vCPU-hours."]}}